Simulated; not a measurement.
{"formula": "CuAs2O4", "space_group": "P4_2/mbc", "property": "the optical frequencies, with the atoms that move in each", "method": {"name": "lattice dynamics at Γ, starting from the crystal as relaxed in LAK", "program": "VASP 6.6.1", "run_in": "LAK", "as_run": ["VASP calculated the vibrations at Γ from displacements in LAK, for the relaxed crystal, in its magnetic order."], "in_general": "The harmonic frequencies at the zone centre of the primitive cell are calculated in the ground state's own method and magnetic order, for a metal or an insulator. They leave out the longitudinal shift, anharmonicity and the rest of the zone, so they can't show that a crystal is stable. Against 15 or more crystals' measurements, r²SCAN's and HSE06's highest frequency was typically 2 or 3% off, more if soft. Our DFT code gives the force constants, or VASP the forces on displaced atoms, from which our own scripts take them. The scripts impose the crystal's symmetry and the acoustic sum rule, and find the modes."}, "notes": ["VASP calculated the vibrations at Γ from displacements in LAK, for the relaxed crystal, in its magnetic order."], "structure": {"cell": {"a": 8.756, "c": 5.614}, "sites": [["Cu", "4d", 0, 0.5, 0.25], ["As", "8h", 0.159, 0.203, 0], ["O", "8g", 0.2056, 0.7056, 0.25], ["O", "8h", 0.12, 0.4019, 0]], "relaxed_in": "LAK", "starting_structure": "a measured one from the Crystallography Open Database"}, "values": {"lowest_optical_vibration_at_Γ_in_cm⁻¹": 32, "highest_vibration_at_Γ_without_the_longitudinal_shift_in_cm⁻¹": 789}, "notes_on_the_results": {"notes": ["Optical vibrations at Γ in cm⁻¹, each with the element that has the largest share of its kinetic energy: 32 (72% As), 53 (×2, 66% As), 61 (53% As), 64 (73% As), 66 (×2, 55% As), 69 (64% O), 82 (×2, 43% Cu), 89 (59% O), 104 (×2, 80% Cu), 122 (67% As), 124 (×2, 89% O), 136 (×2, 57% O), 136 (72% As), 138 (69% As), 139 (68% As), 165 (51% O), 173 (55% O), 181 (×2, 62% As), 181 (53% As), 190 (×2, 64% Cu), 198 (64% As), 219 (58% O), 234 (56% O), 250 (×2, 41% O), 252 (72% As), 264 (80% As), 268 (×2, 58% O), 275 (×2, 57% As), 301 (60% O), 324 (52% O), 366 (53% O), 373 (×2, 82% O), 389 (60% O), 405 (×2, 42% O), 405 (×2, 99% O), 417 (43% O), 423 (72% O), 432 (51% O), 435 (×2, 75% O), 450 (82% O), 476 (86% O), 477 (×2, 86% O), 478 (86% O), 485 (81% O), 496 (×2, 76% O), 510 (77% O), 511 (77% O), 521 (83% O), 564 (98% O), 566 (×2, 93% O), 575 (100% O), 583 (×2, 88% O), 620 (90% O), 637 (92% O), 704 (×2, 89% O), 735 (×2, 90% O), 743 (91% O), 764 (91% O), 773 (90% O), 789 (90% O). In a polar crystal these are the transverse frequencies.", "Each element's frequency in cm⁻¹, if one of its atoms moved in every primitive cell, all in step, with the other atoms held, as a root mean square over sites and directions: Cu 252, As 280 and O 471. The root mean square of all the frequencies at Γ, with the three acoustic ones as zero, is 398 cm⁻¹."]}, "run_times": {"this_calculation": ["VASP, LAK forces in one displaced cell for Γ phonons, 16 runs (28 atoms, 45 k-points, spin-polarised): 10 to 30 min each on 16 vCPUs, summing to 4.6 h."]}}